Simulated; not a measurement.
{"material": "amorphous SiO₂/largely crystalline HfO₂ with an oxide layer of 50% In and 50% Sr", "family": "dipole layers between amorphous silica and largely crystalline hafnia", "design": {"dopant": "Sr", "codopant": "In", "share": 50}, "added_cations_1e14_per_cm2": {"In": 3.63, "Sr": 3.63}, "method": "Learned potentials made this structure. NEP89 quenched the two films, and PET-MAD relaxed them, and then, with every mass set to 25 u, melted the middle of the stack at 5000 K, held it at 3200 K for 4.5 ps, cooled it to 1400 K in 9 ps and then to 100 K, and relaxed it. r²SCAN at 500 eV (PAW, Γ point, dipole correction) then relaxed it for up to 12 steps, towards 0.12 eV/Å. Atoms tagged 0 stayed where the potentials put them, and those tagged 2 moved as one body. The undoped stacks' and crystalline oxides' values were calculated beforehand in the DFT code, with the same PAW files. A threshold shift is the vacuum step of a blank, which is the same stack with a layer of HfO₂, less this stack's.", "check_against_measurements": "This method missed its check: for six elements, differences between mean shifts were 0.32 V off, where 0.25 was allowed and predicting no change gives 0.44. That supports a large change's direction, and not its size. The other quantities are unchecked. No measured shift was compared for In. Measured with Sr alone, in other stacks: the most negative of five caps of unknown dose (Kirsch et al., Applied Physics Letters, 2008), whose shifts were 0.25 to 0.6 V in size (Sivasubramani et al., VLSI Symposium 2007).", "limits": "There is no silicon channel, gate metal or fixed charge, and the layer was put at the interface by hand. The potentials have no explicit long-range electrostatics. PET-MAD's energies favour large dipoles more than r²SCAN's do, so it probably exaggerates differences between layers. The slab's free faces can set its gap. The melt's height is fixed by an assumed volume for each oxide, which the added thickness mostly repeats.", "note": "This is one small glass. Its step scatters from glass to glass by 0.6 to 1.2 V, depending on the layer, so only the mean of many is a prediction. A state's shares are as the DFT code divides it among the atoms, and another division would give other shares.", "zero_of_the_shifts": "The blank only adds HfO₂ to HfO₂, which should shift nothing, yet its vacuum step lies 0.26 ± 0.05 V from that of the stack with no layer, for an unknown cause. So the zero of these shifts is unsure by about that much, and those from the blank were mostly more negative than the measured ones.", "threshold_shift_of_all_cells_V": {"mean": -0.814, "standard_error": 0.07, "cells": 127, "mean_from_the_stack_with_no_layer": -0.549}, "r2SCAN": {"vacuum_step_hafnia_less_silica_eV": 0.367, "slab_gap_eV": 2.265, "highest_filled_state_shares": {"O": 0.95, "Si": 0.0, "Hf": 0.05, "Sr": 0.0, "In": 0.0}, "lowest_empty_state_shares": {"O": 0.5, "Si": 0.04, "Hf": 0.01, "Sr": 0.01, "In": 0.43}, "threshold_shift_V": -2.191, "largest_force_left_eV_per_angstrom": 0.321, "dopants": {"In": {"effective_coordination_number": 4.74, "oxygen_bond_angstrom": 2.12, "share_of_its_oxygens_on_Si": 0.61, "share_of_its_oxygens_on_Hf": 0.44}, "Sr": {"effective_coordination_number": 5.62, "oxygen_bond_angstrom": 2.558, "share_of_its_oxygens_on_Si": 0.71, "share_of_its_oxygens_on_Hf": 0.42}}, "Si_O_Si_bridges": 39, "oxygens_on_one_Si": 18, "O_O_bonds": 0}, "structure_from_the_learned_potentials": {"cell_angstrom": [10.5, 10.5, 29.0], "elements": "O Si O O O O O O Si Si O O O Si O O O Si O O Si O O O Si Si O Si Si Si Si O O O O O O Si Si O Si O Si O O O O O Si Si O O O Si O O O Si O O Si O Si O O Si Si O O O O O Hf O O O Hf O O O O O O O O O Hf O Hf O O O O O O O Hf O O O O O Hf O Hf O O O Hf O Hf Hf Hf O O O Hf O Hf Hf O O O Hf Hf O Hf O Hf O O Hf O O O Hf O Hf Hf Hf O Hf O O Sr O O In O In O In Sr O O In Sr O Sr O O O", "tags": "110000110001111101010001101100011000100010010101110001001001010101101000212111222211222212122122111221111212222212121111211221222122111112122111111111111111111111", "positions_angstrom": [[2.488, 2.004, 16.554], [0.692, 1.326, 9.377], [7.84, 9.416, 5.732], [8.157, 5.403, 7.521], [1.144, 0.239, 5.978], [3.814, 4.537, 5.719], [7.4, 8.989, 10.391], [6.686, 0.915, 9.814], [5.002, 1.686, 6.254], [2.759, 5.348, 6.682], [5.724, 2.92, 5.508], [3.061, 3.582, 14.146], [4.927, 9.548, 10.525], [3.564, 0.765, 16.433], [2.287, 6.611, 13.776], [4.907, 8.263, 13.009], [7.448, 3.324, 9.03], [0.908, 6.062, 13.257], [1.737, 1.59, 8.101], [3.331, 10.41, 12.448], [8.158, 5.497, 5.894], [0.932, 2.723, 5.78], [3.029, 6.828, 6.1], [9.174, 5.12, 9.846], [0.035, 8.378, 11.794], [9.995, 9.21, 8.784], [10.09, 8.575, 10.262], [1.538, 3.19, 13.763], [6.322, 9.556, 6.298], [4.019, 7.942, 6.716], [8.679, 4.283, 8.571], [5.415, 5.647, 10.019], [9.335, 0.907, 17.902], [1.177, 5.092, 6.58], [6.14, 9.698, 7.916], [0.122, 8.522, 5.736], [0.955, 4.461, 12.798], [4.744, 5.787, 8.578], [5.435, 4.437, 5.963], [9.903, 0.354, 8.834], [4.755, 9.706, 12.176], [5.652, 0.36, 5.638], [0.051, 3.935, 6.358], [0.867, 9.596, 12.472], [9.838, 3.474, 7.753], [5.14, 3.022, 10.173], [8.956, 8.503, 7.772], [1.634, 0.505, 10.482], [1.833, 0.386, 12.074], [6.199, 2.315, 9.158], [4.578, 7.365, 8.152], [5.369, 8.294, 5.884], [9.338, 4.465, 5.404], [5.774, 7.541, 14.261], [8.583, 6.984, 5.493], [2.973, 9.179, 6.625], [0.212, 2.604, 10.132], [1.333, 9.26, 6.582], [5.412, 1.902, 7.799], [3.348, 4.684, 11.306], [9.041, 8.372, 6.15], [4.783, 1.107, 15.447], [1.845, 1.586, 6.481], [9.178, 8.244, 12.666], [5.596, 4.886, 7.525], [4.896, 4.374, 11.022], [6.263, 9.853, 9.579], [3.397, 1.702, 6.071], [0.62, 6.85, 11.827], [3.217, 5.222, 8.264], [0.969, 8.95, 8.139], [6.674, 5.241, 5.264], [6.413, 7.667, 23.31], [2.761, 9.877, 16.272], [10.369, 5.928, 23.683], [3.951, 5.856, 20.015], [8.592, 7.851, 14.993], [9.134, 2.472, 19.995], [2.311, 9.424, 23.73], [5.116, 9.416, 23.679], [2.629, 4.169, 21.906], [10.41, 4.18, 21.72], [6.498, 5.84, 19.79], [4.001, 2.413, 20.087], [2.312, 5.919, 23.724], [7.885, 0.67, 21.919], [6.411, 0.668, 23.306], [7.557, 9.421, 23.736], [10.443, 4.056, 19.664], [10.416, 0.671, 21.723], [7.349, 2.275, 15.994], [10.361, 2.432, 23.674], [2.635, 0.669, 21.915], [4.079, 4.029, 17.962], [5.166, 7.661, 21.721], [7.888, 7.674, 21.925], [5.485, 7.631, 19.591], [1.688, 4.411, 18.802], [6.805, 0.386, 17.746], [5.159, 4.166, 21.713], [2.305, 2.424, 23.725], [6.801, 4.244, 17.861], [5.406, 0.565, 19.58], [4.003, 9.426, 20.025], [2.658, 2.522, 18.574], [10.418, 7.685, 21.73], [1.568, 5.647, 16.522], [7.882, 4.175, 21.913], [3.75, 5.918, 22.196], [7.552, 2.421, 23.725], [9.0, 5.924, 22.209], [1.162, 4.173, 23.303], [2.751, 6.073, 18.193], [5.165, 0.663, 21.718], [6.462, 2.329, 19.463], [5.114, 5.912, 23.675], [8.126, 9.447, 18.327], [9.491, 4.03, 17.731], [8.005, 5.796, 18.318], [10.4, 4.942, 16.036], [5.11, 2.419, 23.672], [4.269, 7.538, 18.001], [9.121, 8.967, 16.575], [1.167, 7.674, 23.313], [1.162, 0.673, 23.308], [9.246, 5.701, 19.898], [3.751, 9.42, 22.202], [7.557, 5.917, 23.734], [8.995, 2.424, 22.2], [6.546, 9.428, 19.81], [10.367, 9.432, 23.694], [3.746, 2.42, 22.195], [7.232, 7.639, 18.224], [7.204, 7.06, 13.614], [9.284, 9.591, 19.952], [7.837, 2.355, 17.906], [0.441, 3.254, 14.99], [6.407, 4.168, 23.301], [10.428, 0.77, 19.638], [9.004, 9.424, 22.214], [2.636, 7.672, 21.918], [5.357, 4.154, 19.543], [1.172, 2.371, 19.942], [8.723, 6.233, 16.36], [0.364, 0.449, 16.037], [1.468, 0.321, 18.506], [5.97, 0.108, 12.784], [2.719, 9.152, 18.326], [10.181, 6.283, 14.324], [3.817, 5.369, 13.328], [8.391, 10.093, 14.314], [6.703, 0.312, 15.416], [1.096, 4.688, 10.194], [4.998, 6.237, 14.818], [1.583, 7.495, 18.675], [7.788, 9.796, 12.344], [7.638, 6.363, 11.254], [1.443, 1.69, 13.023], [5.228, 3.666, 15.76], [5.716, 4.656, 12.37], [6.444, 8.561, 15.373], [4.109, 0.831, 18.018]]}, "structure_after_r2SCAN": {"cell_angstrom": [10.5, 10.5, 29.0], "elements": "O Si O O O O O O Si Si O O O Si O O O Si O O Si O O O Si Si O Si Si Si Si O O O O O O Si Si O Si O Si O O O O O Si Si O O O Si O O O Si O O Si O Si O O Si Si O O O O O Hf O O O Hf O O O O O O O O O Hf O Hf O O O O O O O Hf O O O O O Hf O Hf O O O Hf O Hf Hf Hf O O O Hf O Hf Hf O O O Hf Hf O Hf O Hf O O Hf O O O Hf O Hf Hf Hf O Hf O O Sr O O In O In O In Sr O O In Sr O Sr O O O", "tags": "110000110001111101010001101100011000100010010101110001001001010101101000212111222211222212122122111221111212222212121111211221222122111112122111111111111111111111", "positions_angstrom": [[2.138, 1.614, 16.027], [0.701, 1.283, 9.37], [7.84, 9.416, 5.732], [8.157, 5.403, 7.521], [1.144, 0.239, 5.978], [3.814, 4.537, 5.719], [7.414, 9.043, 10.318], [6.672, 0.935, 9.82], [5.002, 1.686, 6.254], [2.759, 5.348, 6.682], [5.724, 2.92, 5.508], [2.886, 3.45, 13.95], [4.883, 9.508, 10.354], [3.287, 0.436, 15.906], [2.029, 6.544, 13.599], [4.845, 8.028, 12.645], [7.448, 3.324, 9.03], [0.722, 5.861, 13.057], [1.737, 1.59, 8.101], [3.273, 10.179, 12.305], [8.158, 5.497, 5.894], [0.932, 2.723, 5.78], [3.029, 6.828, 6.1], [9.201, 5.108, 9.82], [-0.096, 8.256, 11.768], [9.995, 9.21, 8.784], [9.997, 8.541, 10.236], [1.4, 2.986, 13.537], [6.322, 9.556, 6.298], [4.019, 7.942, 6.716], [8.679, 4.283, 8.571], [5.416, 5.606, 10.022], [9.008, 0.521, 17.408], [1.177, 5.092, 6.58], [6.14, 9.698, 7.916], [0.122, 8.522, 5.736], [0.878, 4.292, 12.565], [4.744, 5.787, 8.578], [5.435, 4.437, 5.963], [9.903, 0.354, 8.834], [4.708, 9.536, 12.002], [5.652, 0.36, 5.638], [0.051, 3.935, 6.358], [0.79, 9.442, 12.405], [9.838, 3.474, 7.753], [5.072, 3.014, 10.105], [8.956, 8.503, 7.772], [1.599, 0.325, 10.367], [1.795, 0.178, 11.955], [6.183, 2.328, 9.156], [4.578, 7.365, 8.152], [5.369, 8.294, 5.884], [9.338, 4.465, 5.404], [5.662, 7.341, 13.93], [8.583, 6.984, 5.493], [2.973, 9.179, 6.625], [0.244, 2.548, 10.148], [1.333, 9.26, 6.582], [5.412, 1.902, 7.799], [3.262, 4.74, 11.143], [9.041, 8.372, 6.15], [4.529, 0.884, 14.991], [1.845, 1.586, 6.481], [9.037, 8.175, 12.636], [5.596, 4.886, 7.525], [4.803, 4.33, 11.002], [6.251, 9.878, 9.539], [3.397, 1.702, 6.071], [0.405, 6.709, 11.667], [3.217, 5.222, 8.264], [0.969, 8.95, 8.139], [6.674, 5.241, 5.264], [6.058, 7.256, 22.791], [2.566, 9.515, 15.693], [10.014, 5.518, 23.164], [3.611, 5.451, 19.49], [8.418, 7.352, 14.705], [8.817, 2.061, 19.49], [1.956, 9.014, 23.211], [4.761, 9.005, 23.16], [2.274, 3.758, 21.387], [10.055, 3.769, 21.201], [6.159, 5.495, 19.358], [3.655, 2.039, 19.563], [1.956, 5.508, 23.205], [7.53, 0.259, 21.4], [6.056, 0.257, 22.787], [7.202, 9.01, 23.217], [10.153, 3.642, 19.188], [10.061, 0.26, 21.204], [7.117, 2.085, 15.609], [10.006, 2.021, 23.155], [2.28, 0.259, 21.396], [3.782, 3.663, 17.436], [4.811, 7.25, 21.202], [7.533, 7.263, 21.406], [5.154, 7.283, 19.091], [1.377, 4.057, 18.322], [6.483, 0.074, 17.254], [4.804, 3.755, 21.194], [1.95, 2.013, 23.206], [6.492, 3.882, 17.47], [5.052, 0.197, 19.078], [3.665, 9.028, 19.475], [2.365, 2.195, 18.02], [10.063, 7.275, 21.211], [1.29, 5.201, 16.003], [7.527, 3.765, 21.394], [3.394, 5.508, 21.678], [7.197, 2.01, 23.206], [8.645, 5.513, 21.69], [0.806, 3.762, 22.784], [2.466, 5.685, 17.672], [4.81, 0.252, 21.199], [6.128, 1.948, 19.038], [4.759, 5.501, 23.156], [7.783, 9.098, 17.815], [9.189, 3.607, 17.308], [7.662, 5.44, 17.942], [10.08, 4.516, 15.679], [4.755, 2.009, 23.153], [3.984, 7.137, 17.476], [8.903, 8.635, 16.085], [0.812, 7.263, 22.794], [0.807, 0.262, 22.789], [8.945, 5.299, 19.439], [3.396, 9.009, 21.683], [7.202, 5.506, 23.215], [8.64, 2.014, 21.681], [6.208, 9.071, 19.284], [10.012, 9.021, 23.175], [3.391, 2.009, 21.676], [6.912, 7.274, 17.716], [7.017, 6.632, 13.344], [8.918, 9.193, 19.432], [7.545, 1.999, 17.54], [0.158, 2.922, 14.59], [6.052, 3.758, 22.782], [10.13, 0.326, 19.109], [8.649, 9.014, 21.695], [2.281, 7.261, 21.399], [5.024, 3.789, 19.067], [0.857, 1.948, 19.341], [8.421, 5.797, 15.998], [0.022, 0.122, 15.488], [1.092, -0.198, 17.944], [5.902, -0.087, 12.647], [2.42, 8.745, 17.726], [9.914, 5.943, 14.015], [3.57, 5.301, 13.234], [8.403, 10.599, 13.923], [6.506, 0.187, 14.941], [1.098, 4.652, 10.037], [4.782, 6.204, 14.634], [1.272, 7.091, 18.096], [7.867, 10.002, 12.132], [7.668, 6.476, 11.041], [1.415, 1.504, 12.811], [5.122, 3.416, 15.281], [5.463, 4.397, 12.436], [6.433, 8.439, 14.865], [3.77, 0.497, 17.508]]}, "run_times": ["melt and quench of 2 cells with the learned potential PET-MAD, 64 runs (162 atoms): 3,182 to 5,678 s each on 4 vCPUs (AMD EPYC, Intel Xeon).", "r²SCAN relaxation, 128 runs (162 atoms): 132 to 921 s each on 16 vCPUs (AMD EPYC, Intel Xeon).", "HSE06 single point, 4 runs (162 atoms): 503 to 770 s each on 16 vCPUs (AMD EPYC)."]}